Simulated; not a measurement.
{"formula": "Ca2RhGe2", "space_group": "P4/mbm", "property": "plasma frequency and Fermi velocity", "method": {"name": "r²SCAN", "program": "The DFT code and BoltzTraP2 26.3.1", "known_error": "In our tests on 28 metals, its plasma frequencies missed the measured ones by 13% in the median and were mostly too high, most of all in the magnets Fe and FeSn, at 1.7 and 2.6 times the measured."}, "notes": ["BoltzTraP2 interpolated the bands from 110 irreducible k-points. The sums over the Fermi surface are at 300 K, without spin–orbit coupling. The plasma frequency is Drude's, unscreened. All electrons are taken to have one mean free path λ, which isn't calculated. Correlations that make electrons heavier are left out."], "caution": "The crystal's structure or ground state is in some doubt; see the notes after the results.", "values": {"plasma_frequency_eV": 2.66, "rms_fermi_velocity_1e5_m_per_s": 4.03, "resistivity_times_mean_free_path_1e-16_ohm_m2": 28.7, "lowest_plasma_frequency_eV": 2.6, "highest_plasma_frequency_eV": 2.7, "resistivity_times_mean_free_path_along_best_axis_1e-16_ohm_m2": 28.0, "resistivity_times_mean_free_path_along_worst_axis_1e-16_ohm_m2": 30.2}, "structure": {"cell": {"a": 6.716, "c": 4.555}, "sites": [["Ca", "4g", 0.1754, 0.6754, 0], ["Rh", "2b", 0, 0, 0.5], ["Ge", "4h", 0.3651, 0.8651, 0.5]], "relaxed_in": "r²SCAN", "starting_structure": "a calculated one from the Alexandria database"}, "ground_state": {"method": "r²SCAN", "program": "dft", "energy_above_hull_meV_per_atom": 92, "magnetic_order": "none"}, "notes_on_the_results": {"notes": ["The plasma frequency is 2.70 eV in the ab plane and 2.60 along c, with a root mean square of 2.66. On their own k-mesh, these sums have 0.34 states per eV and atom at the Fermi level.", "The resistivity times λ is 28.0 × 10⁻¹⁶ Ω m² in the ab plane and 30.2 along c, with a harmonic mean of 28.7.", "The remaining notes are on the crystal's structure and ground state.", "Another structure of this formula, one from OQMD in space group C2/m, lies 83 meV per atom below the crystal."]}, "run_times": {"this_property": ["r²SCAN single point with band energies (10 atoms, 216 k-points, bands at 48 k-points): 20 s on 4 vCPUs (Intel Xeon).", "r²SCAN single point with band energies, 2 runs (10 atoms, 216 k-points): 16 s (bands at 110 k-points) and 16 s (bands at 320 k-points) on 16 vCPUs.", "BoltzTraP2, band interpolation and Boltzmann transport, 2 runs (10 atoms, 8 bands): 2 s (48 irreducible k-points) and 2 s (110 irreducible k-points) on 4 vCPUs (AMD EPYC).", "Together these used 10 vCPU-minutes."]}}